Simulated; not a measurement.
{"formula": "Pd3Au2In8", "space_group": "Cmmm", "property": "optical response and colour of a metal", "method": {"name": "r²SCAN", "program": "dft", "known_error": "In our tests on 21 metals, its reflectance near 633 nm missed the measured one by 4 percentage points in the median, but by 19 to 28 in copper, TiN and AuAl₂, and in an earlier test by 38 in VN."}, "notes": ["The spectrum is that of independent particles, without local fields or spin–orbit coupling. The free electrons' damping isn't calculated, but taken as 0.1 eV. The transitions between bands are smeared by 0.1 eV, and their lifetimes, which would smooth peaks and dips, are left out.", "A reflectance is a flat surface's at normal incidence, and the colour is that of its mirror reflection in daylight. They and ε are means over polarisations. The film is free-standing and has that mean ε, and the sunlight is AM1.5G. The sphere is far smaller than the wavelength, and a value for a range is a mean over photon energy. The dip is the lowest clear local minimum from 390 to 750 nm, and its place is only rough.", "The lowest plasmon is taken as the first energy at which ε₁ rises through zero with an ε₂ under 2, or under 5 if that zero is sharp. The strongest peak of energy loss can lie far higher. Over 8 eV ε₁ often grazes zero, so the plasmon can be many eV wide, and another zero could have counted. Its energy hasn't been tested against measurement."], "values": {"unscreened_plasma_energy_of_free_electrons_eV": 6.25, "least_unscreened_plasma_energy_over_polarisations_eV": 5.9, "polarisation_of_plasmon_and_onset": "along c", "lowest_plasmon_eV": 11.52, "interband_onset_eV": null, "reflectance_percent": {"450 nm": 68, "550 nm": 65, "633 nm": 63, "650 nm": 63}, "permittivity_at_633_nm": {"ε1": -8.3, "ε2": 20}, "dip_in_reflectance": {"wavelength_nm": 660, "reflectance_percent": 63}, "interband_ε2": {"0.5 eV": 93, "0.75 eV": 62, "1 eV": 33, "1.25 eV": 21, "1.5 eV": 18, "2 eV": 20, "3 eV": 9.0, "5 eV": 4.1}, "plasmonic_quality_−ε1/ε2_at_633_nm": 0.41, "colour_CIELAB": {"L*": 84, "a*": 0, "b*": -2, "C*": 2}, "sunlight_absorbed_by_an_opaque_piece_percent": 27, "daylight_through_a_10_nm_film_percent": 21, "width_of_hyperbolic_range_eV": 0.0, "absorption_of_a_small_sphere_in_water_um2_per_um3": {"400 to 700 nm": 15, "700 to 1350 nm": 4.1}, "mean_interband_ε2_from_800_to_2500_nm": 41}, "structure": {"cell": {"a": 9.179, "b": 13.165, "c": 4.577}, "sites": [["Pd", "2a", 0, 0, 0], ["Pd", "4h", 0.2469, 0, 0.5], ["Au", "4i", 0, 0.2535, 0], ["In", "4j", 0, 0.1277, 0.5], ["In", "4j", 0, 0.382, 0.5], ["In", "8p", 0.246, 0.3771, 0]], "relaxed_in": "r²SCAN", "starting_structure": "a calculated one from the Alexandria database"}, "ground_state": {"method": "r²SCAN", "program": "dft", "energy_above_hull_meV_per_atom": 38, "magnetic_order": "none"}, "notes_on_the_results": {"notes": ["The free electrons' plasma energy is 6.25 eV (5.9 along a, 6.2 along b and 6.6 along c). The plasmon is given for light polarised along c, where the crystal conducts best. With the transitions between bands, the lowest plasmon lies at 11.52 eV, where that polarisation's ε₁ rises through zero and ε₂, with the free electrons' part, is 1.2.", "For light polarised along c, the ε₂ of the transitions between bands is already over 1 at 0.3 eV, the lowest energy that is looked at, so no onset is given. A clear window, in which it stays under 1 just above the plasmon, is looked for only where the plasmon lies under 5 eV.", "At 633 nm, depending on the polarisation, it reflects 60% along a, 65% along b and 65% along c, a contrast of 4 points by the unrounded values.", "The absorption of a small sphere of it in water has no strong, clear peak between 0.5 and 5 eV, but rises to 121 μm² per μm³ by 5 eV. The sphere's plasmon needs ε₁ near −3.5 and a small ε₂."]}, "run_times": {"this_property": ["r²SCAN single point with independent-particle optics (13 atoms, 240 k-points, 120-point k-mesh for the optics, 195 bands, k·p interpolation between the k-points): 2.5 min on 4 vCPUs (AMD EPYC)."]}}